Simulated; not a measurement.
{"formula": "Ba3Pt4In4", "space_group": "Immm", "property": "surface energy and work function", "of": {"face": "(0 0 1)", "termination": "half a plane of BaPt2, with Ba at 1.73 Å beneath it as cut"}, "method": {"name": "r²SCAN on a slab", "program": "dft", "known_error": "In our r²SCAN tests, work functions were 0.2 eV too low on average and up to 0.7 (37 faces of 16 crystals), and five elements' mean surface energies within 21% of measurement; compounds' are untested."}, "notes": ["The surface stress is rough: in our test on one face of a metal, it went from 0.8 to 1.9 N/m with the mesh and the thickness.", "The cut leaves half of one plane on each side, and a face that ends in a whole plane can have very different values.", "The cut breaks 13.7 Ba–Pt (3.37 to 3.42 Å), 5.5 Pt–In (2.79 Å) and 2.7 Ba–Ba (3.45 Å) bonds per nm², for the two new faces together.", "The slab is bare and stoichiometric. A learned potential (PET-OMat) chose its cut and starting positions, from which r²SCAN relaxed it. A reconstruction may have been missed, and no other thickness was tried.", "The values leave out spin–orbit coupling."], "structure": {"cell": {"a": 4.406, "b": 8.269, "c": 15.303}, "sites": [["Ba", "2a", 0, 0, 0], ["Ba", "4j", 0.5, 0, 0.3872], ["Pt", "4h", 0, 0.227, 0.5], ["Pt", "4i", 0, 0, 0.2234], ["In", "8l", 0, 0.3058, 0.3226]], "relaxed_in": "r²SCAN", "starting_structure": "a calculated one from the Open Quantum Materials Database", "slab": {"atoms": 44, "thickness_A": 15.3, "surface_cell": {"a": 4.41, "b": 16.54, "gamma": 90.0}}}, "values": {"surface_energy_J_per_m2": 0.71, "work_function_eV": 2.93, "tensile_surface_stress_averaged_over_directions_N_per_m": 0.6, "outer_atoms_move_out_from_slab_middle_A": {"Ba": -0.17, "Pt": -0.28}}, "ground_state": {"method": "r²SCAN", "program": "dft", "energy_above_hull_meV_per_atom": 0, "magnetic_order": "none"}, "notes_on_the_results": {"notes": ["Another cut of this face gives 0.77 J/m², as the mean of its two sides."]}, "run_times": {"this_property": ["The learned potential PET-OMat, first guess at the structure, which DFT may not use (11 atoms): 8 s on 4 vCPUs (AMD EPYC).", "The learned potential PET-OMat, screening and relaxations of candidate slabs, 3 runs (at most 112 atoms): from 35 s (1 face) to 7.4 min (13 faces) on 16 vCPUs (AMD EPYC), summing to 8.7 min.", "r²SCAN relaxation in a fixed cell, 4 runs (cell with vacuum): from 63 s (22 atoms, 45 k-points, 5 steps) to 2.6 min (44 atoms, 27 k-points, 6 steps) on 16 vCPUs (Intel Xeon), summing to 6.8 min.", "r²SCAN single point, 8 runs: from 35 s (22 atoms, 91 k-points, cell with vacuum) to 2.8 min (22 atoms, 468 k-points) on 16 vCPUs (Intel Xeon), summing to 13 min.", "Together these used 7.6 vCPU-hours.", "These runs were for 4 cuts of its faces together."]}}